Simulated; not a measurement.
{"material": "amorphous Al₀.₇Si₀.₃O₀.₃₇N₀.₈₆ on 4H-SiC", "family": "amorphous insulators on GaN and silicon carbide", "design": {"channel": "4H-SiC", "host": "Al", "guest": "Si", "share": 0.3, "nitrogen": 0.7}, "what": "one periodic stack of amorphous Al₀.₇Si₀.₃O₀.₃₇N₀.₈₆ and 4H-SiC(0001), with two interfaces", "formula": "Al42C120H24N58O24Si138", "method": "Quenched from the melt with the learned potential PET-MAD, and partly relaxed in r²SCAN with the channel's inner planes held. The barriers use this stack's line-up, HSE06 edges for the channel, and dielectric-dependent PBE0 edges for the vibrating glass. The channel is two mirrored halves, whose backs are capped with hydrogen and face each other across a gap.", "check_against_measurements": {"summary": "Barriers for holes were compared with 18 photoemission values from three groups, mostly of simple oxides on GaN. A change of insulator within one group's values was 0.63 eV off, against 1.03 eV for predicting no change, but among the metal oxides alone it was hardly better than predicting no change. Barriers for electrons failed the same check (1.6 eV off, no better than no change), and oxynitrides, the interface's own dipole and the other properties are unchecked.", "properties": {"barrier for holes": {"bar": "missed, with an error in a change of 0.63 eV, where 0.5 was allowed and predicting no change gives 1.03", "least_change_taken_as_resolved": "0.65 eV"}}, "failed": {"barrier for electrons": "an error in a change of 1.63 eV, against a bar of 0.50 and 1.60 for predicting no change"}}, "known_limit": "Against 12 measured cases on GaN and SiC, ten of this method's conduction edges were within about 0.8 eV, as often high as low. MgO's was about 3 eV too low, and that of an oxide of Al and Ti 1.5 eV too high. So a change in the barrier for electrons between insulators was no better than predicting none.", "caveats": ["By our own rule, a cell is partly crystallised if its cations' strongest Bragg peak is over half a perfect crystal's. Glassy ones have 0.15 to 0.4 of it, and some lie between.", "The hybrid's gaps of these glasses can miss those of real films by about 2 eV either way. Silica's is 9.9 eV against a measured 8.9 (Afanas'ev and Stesmans, 2000), and MgO's barriers on GaN are 2.3 eV for holes and 0.1 for electrons, against a measured 1.2 and 2.8 (Supardan and colleagues, 2019)."], "quench_ps": 13.8, "partly_crystallised": false, "strongest_bragg_peak_of_the_cations": 0.303, "barriers_ev": {"electrons": 0.458, "holes": 1.214}, "r2scan_gap_at_one_k_point_ev": 0.122, "largest_force_left_ev_angstrom": 0.093, "structure_from_learned_potential": {"lattice_angstrom": [[9.228, 5.328, 0.0], [-9.228, 5.328, 0.0], [0.0, 0.0, 46.853]], "sites_fractional": [["Si", 0.9975, 0.5066, 0.5877], ["Si", 0.164, 0.8358, 0.5836], ["Si", 0.0038, 0.0056, 0.5861], ["Si", 0.1688, 0.3361, 0.5849], ["Si", 0.3295, 0.6629, 0.585], ["Si", 0.334, 0.1697, 0.5853], ["Si", 0.4987, 0.4999, 0.5843], ["Si", 0.6618, 0.8309, 0.5845], ["Si", 0.4967, 0.9929, 0.5845], ["Si", 0.6628, 0.3298, 0.5848], ["Si", 0.8262, 0.6668, 0.5833], ["Si", 0.8313, 0.1618, 0.5877], ["C", 0.1641, 0.6671, 0.5721], ["C", 0.333, 0.001, 0.5724], ["C", 0.1687, 0.1696, 0.5713], ["C", 0.3319, 0.4999, 0.5708], ["C", 0.4951, 0.8292, 0.5709], ["C", 0.4994, 0.333, 0.5711], ["C", 0.6623, 0.6662, 0.5703], ["C", 0.8328, 0.9989, 0.5719], ["C", 0.6646, 0.1631, 0.5721], ["C", 0.8307, 0.4988, 0.572], ["C", 0.9977, 0.8348, 0.5711], ["C", 0.9983, 0.336, 0.5745], ["Si", 0.1657, 0.666, 0.5314], ["Si", 0.3334, 0.0005, 0.5313], ["Si", 0.1669, 0.1673, 0.5313], ["Si", 0.3331, 0.5, 0.5309], ["Si", 0.4993, 0.8326, 0.5309], ["Si", 0.4999, 0.3333, 0.5311], ["Si", 0.666, 0.6668, 0.5307], ["Si", 0.8334, 1.0, 0.5317], ["Si", 0.6666, 0.1658, 0.5316], ["Si", 0.8332, 0.4994, 0.5314], ["Si", 0.9993, 0.8339, 0.5311], ["Si", 0.9993, 0.334, 0.5324], ["C", 0.1667, 0.5, 0.5178], ["C", 0.3333, 0.8333, 0.5178], ["C", 0.1667, 1.0, 0.5178], ["C", 0.3333, 0.3333, 0.5178], ["C", 0.5, 0.6667, 0.5178], ["C", 0.5, 0.1667, 0.5178], ["C", 0.6667, 0.5, 0.5178], ["C", 0.8333, 0.8333, 0.5178], ["C", 0.6667, 1.0, 0.5178], ["C", 0.8333, 0.3333, 0.5178], ["C", 0.0, 0.6667, 0.5178], ["C", 0.0, 0.1667, 0.5178], ["Si", 0.1667, 0.5, 0.4774], ["Si", 0.3333, 0.8333, 0.4774], ["Si", 0.1667, 1.0, 0.4774], ["Si", 0.3333, 0.3333, 0.4774], ["Si", 0.5, 0.6667, 0.4774], ["Si", 0.5, 0.1667, 0.4774], ["Si", 0.6667, 0.5, 0.4774], ["Si", 0.8333, 0.8333, 0.4774], ["Si", 0.6667, 1.0, 0.4774], ["Si", 0.8333, 0.3333, 0.4774], ["Si", 0.0, 0.6667, 0.4774], ["Si", 0.0, 0.1667, 0.4774], ["C", 0.1667, 0.6667, 0.464], ["C", 0.3333, 0.0, 0.464], ["C", 0.1667, 0.1667, 0.464], ["C", 0.3333, 0.5, 0.464], ["C", 0.5, 0.8333, 0.464], ["C", 0.5, 0.3333, 0.464], ["C", 0.6667, 0.6667, 0.464], ["C", 0.8333, 0.0, 0.464], ["C", 0.6667, 0.1667, 0.464], ["C", 0.8333, 0.5, 0.464], ["C", 0.0, 0.8333, 0.464], ["C", 0.0, 0.3333, 0.464], ["Si", 0.1667, 0.6667, 0.4237], ["Si", 0.3333, 0.0, 0.4237], ["Si", 0.1667, 0.1667, 0.4237], ["Si", 0.3333, 0.5, 0.4237], ["Si", 0.5, 0.8333, 0.4237], ["Si", 0.5, 0.3333, 0.4237], ["Si", 0.6667, 0.6667, 0.4237], ["Si", 0.8333, 0.0, 0.4237], ["Si", 0.6667, 0.1667, 0.4237], ["Si", 0.8333, 0.5, 0.4237], ["Si", 0.0, 0.8333, 0.4237], ["Si", 0.0, 0.3333, 0.4237], ["C", 1.0, 0.5, 0.4104], ["C", 0.1667, 0.8333, 0.4104], ["C", 0.0, 0.0, 0.4104], ["C", 0.1667, 0.3333, 0.4104], ["C", 0.3333, 0.6667, 0.4104], ["C", 0.3333, 0.1667, 0.4104], ["C", 0.5, 0.5, 0.4104], ["C", 0.6667, 0.8333, 0.4104], ["C", 0.5, 1.0, 0.4104], ["C", 0.6667, 0.3333, 0.4104], ["C", 0.8333, 0.6667, 0.4104], ["C", 0.8333, 0.1667, 0.4104], ["Si", 1.0, 0.5, 0.3699], ["Si", 0.1667, 0.8333, 0.3699], ["Si", 0.0, 0.0, 0.3699], ["Si", 0.1667, 0.3333, 0.3699], ["Si", 0.3333, 0.6667, 0.3699], ["Si", 0.3333, 0.1667, 0.3699], ["Si", 0.5, 0.5, 0.3699], ["Si", 0.6667, 0.8333, 0.3699], ["Si", 0.5, 1.0, 0.3699], ["Si", 0.6667, 0.3333, 0.3699], ["Si", 0.8333, 0.6667, 0.3699], ["Si", 0.8333, 0.1667, 0.3699], ["C", 0.1667, 0.6667, 0.3565], ["C", 0.3333, 0.0, 0.3565], ["C", 0.1667, 0.1667, 0.3565], ["C", 0.3333, 0.5, 0.3565], ["C", 0.5, 0.8333, 0.3565], ["C", 0.5, 0.3333, 0.3565], ["C", 0.6667, 0.6667, 0.3565], ["C", 0.8333, 0.0, 0.3565], ["C", 0.6667, 0.1667, 0.3565], ["C", 0.8333, 0.5, 0.3565], ["C", 0.0, 0.8333, 0.3565], ["C", 0.0, 0.3333, 0.3565], ["H", 0.1667, 0.6667, 0.3336], ["H", 0.3333, 0.0, 0.3336], ["H", 0.1667, 0.1667, 0.3336], ["H", 0.3333, 0.5, 0.3336], ["H", 0.5, 0.8333, 0.3336], ["H", 0.5, 0.3333, 0.3336], ["H", 0.6667, 0.6667, 0.3336], ["H", 0.8333, 0.0, 0.3336], ["H", 0.6667, 0.1667, 0.3336], ["H", 0.8333, 0.5, 0.3336], ["H", 0.0, 0.8333, 0.3336], ["H", 0.0, 0.3333, 0.3336], ["Si", 0.0077, 0.5039, 0.001], ["Si", 0.1692, 0.8356, 0.9982], ["Si", 0.0032, 0.9986, 0.9966], ["Si", 0.1642, 0.3319, 0.9983], ["Si", 0.3407, 0.6755, 0.9996], ["Si", 0.3341, 0.1704, 0.0002], ["Si", 0.4973, 0.4995, 0.9989], ["Si", 0.6678, 0.8378, 0.9971], ["Si", 0.5047, 0.0195, 0.9978], ["Si", 0.6763, 0.3449, 0.0023], ["Si", 0.8389, 0.6729, 0.9978], ["Si", 0.837, 0.1702, 0.9976], ["C", 0.1745, 0.6724, 0.0139], ["C", 0.3341, 0.0044, 0.0133], ["C", 0.1673, 0.1676, 0.0133], ["C", 0.3334, 0.5034, 0.0125], ["C", 0.5046, 0.8446, 0.012], ["C", 0.5029, 0.3378, 0.0143], ["C", 0.6659, 0.6683, 0.0116], ["C", 0.8354, 0.0015, 0.0116], ["C", 0.6736, 0.1743, 0.0138], ["C", 0.8405, 0.5087, 0.0145], ["C", 0.003, 0.8362, 0.0131], ["C", 0.0021, 0.3333, 0.014], ["Si", 0.1682, 0.6678, 0.0535], ["Si", 0.3335, 0.0005, 0.0532], ["Si", 0.1661, 0.1661, 0.053], ["Si", 0.3328, 0.5003, 0.053], ["Si", 0.5009, 0.8361, 0.0527], ["Si", 0.5002, 0.3343, 0.0538], ["Si", 0.6666, 0.667, 0.0525], ["Si", 0.834, 0.0002, 0.0522], ["Si", 0.6678, 0.1671, 0.0535], ["Si", 0.8347, 0.5019, 0.0538], ["Si", 0.0006, 0.8341, 0.0528], ["Si", 0.0003, 0.3326, 0.0534], ["C", 0.1667, 0.5, 0.0671], ["C", 0.3333, 0.8333, 0.0671], ["C", 0.1667, 1.0, 0.0671], ["C", 0.3333, 0.3333, 0.0671], ["C", 0.5, 0.6667, 0.0671], ["C", 0.5, 0.1667, 0.0671], ["C", 0.6667, 0.5, 0.0671], ["C", 0.8333, 0.8333, 0.0671], ["C", 0.6667, 1.0, 0.0671], ["C", 0.8333, 0.3333, 0.0671], ["C", 0.0, 0.6667, 0.0671], ["C", 0.0, 0.1667, 0.0671], ["Si", 0.1667, 0.5, 0.1075], ["Si", 0.3333, 0.8333, 0.1075], ["Si", 0.1667, 1.0, 0.1075], ["Si", 0.3333, 0.3333, 0.1075], ["Si", 0.5, 0.6667, 0.1075], ["Si", 0.5, 0.1667, 0.1075], ["Si", 0.6667, 0.5, 0.1075], ["Si", 0.8333, 0.8333, 0.1075], ["Si", 0.6667, 1.0, 0.1075], ["Si", 0.8333, 0.3333, 0.1075], ["Si", 0.0, 0.6667, 0.1075], ["Si", 0.0, 0.1667, 0.1075], ["C", 0.1667, 0.6667, 0.1209], ["C", 0.3333, 0.0, 0.1209], ["C", 0.1667, 0.1667, 0.1209], ["C", 0.3333, 0.5, 0.1209], ["C", 0.5, 0.8333, 0.1209], ["C", 0.5, 0.3333, 0.1209], ["C", 0.6667, 0.6667, 0.1209], ["C", 0.8333, 0.0, 0.1209], ["C", 0.6667, 0.1667, 0.1209], ["C", 0.8333, 0.5, 0.1209], ["C", 0.0, 0.8333, 0.1209], ["C", 0.0, 0.3333, 0.1209], ["Si", 0.1667, 0.6667, 0.1612], ["Si", 0.3333, 0.0, 0.1612], ["Si", 0.1667, 0.1667, 0.1612], ["Si", 0.3333, 0.5, 0.1612], ["Si", 0.5, 0.8333, 0.1612], ["Si", 0.5, 0.3333, 0.1612], ["Si", 0.6667, 0.6667, 0.1612], ["Si", 0.8333, 0.0, 0.1612], ["Si", 0.6667, 0.1667, 0.1612], ["Si", 0.8333, 0.5, 0.1612], ["Si", 0.0, 0.8333, 0.1612], ["Si", 0.0, 0.3333, 0.1612], ["C", 1.0, 0.5, 0.1745], ["C", 0.1667, 0.8333, 0.1745], ["C", 0.0, 0.0, 0.1745], ["C", 0.1667, 0.3333, 0.1745], ["C", 0.3333, 0.6667, 0.1745], ["C", 0.3333, 0.1667, 0.1745], ["C", 0.5, 0.5, 0.1745], ["C", 0.6667, 0.8333, 0.1745], ["C", 0.5, 1.0, 0.1745], ["C", 0.6667, 0.3333, 0.1745], ["C", 0.8333, 0.6667, 0.1745], ["C", 0.8333, 0.1667, 0.1745], ["Si", 1.0, 0.5, 0.215], ["Si", 0.1667, 0.8333, 0.215], ["Si", 0.0, 0.0, 0.215], ["Si", 0.1667, 0.3333, 0.215], ["Si", 0.3333, 0.6667, 0.215], ["Si", 0.3333, 0.1667, 0.215], ["Si", 0.5, 0.5, 0.215], ["Si", 0.6667, 0.8333, 0.215], ["Si", 0.5, 1.0, 0.215], ["Si", 0.6667, 0.3333, 0.215], ["Si", 0.8333, 0.6667, 0.215], ["Si", 0.8333, 0.1667, 0.215], ["C", 0.1667, 0.6667, 0.2284], ["C", 0.3333, 0.0, 0.2284], ["C", 0.1667, 0.1667, 0.2284], ["C", 0.3333, 0.5, 0.2284], ["C", 0.5, 0.8333, 0.2284], ["C", 0.5, 0.3333, 0.2284], ["C", 0.6667, 0.6667, 0.2284], ["C", 0.8333, 0.0, 0.2284], ["C", 0.6667, 0.1667, 0.2284], ["C", 0.8333, 0.5, 0.2284], ["C", 0.0, 0.8333, 0.2284], ["C", 0.0, 0.3333, 0.2284], ["H", 0.1667, 0.6667, 0.2513], ["H", 0.3333, 0.0, 0.2513], ["H", 0.1667, 0.1667, 0.2513], ["H", 0.3333, 0.5, 0.2513], ["H", 0.5, 0.8333, 0.2513], ["H", 0.5, 0.3333, 0.2513], ["H", 0.6667, 0.6667, 0.2513], ["H", 0.8333, 0.0, 0.2513], ["H", 0.6667, 0.1667, 0.2513], ["H", 0.8333, 0.5, 0.2513], ["H", 0.0, 0.8333, 0.2513], ["H", 0.0, 0.3333, 0.2513], ["O", 0.1633, 0.6169, 0.9143], ["N", 0.1763, 0.3164, 0.7822], ["N", 0.6593, 0.4865, 0.6672], ["N", 0.5897, 0.1499, 0.8686], ["Si", 0.1779, 0.018, 0.7245], ["Si", 0.5171, 0.1828, 0.956], ["N", 0.321, 0.6969, 0.7291], ["N", 0.0181, 0.5029, 0.9658], ["O", 0.845, 0.9606, 0.8636], ["N", 0.0714, 0.3661, 0.7259], ["N", 0.65, 0.3132, 0.6222], ["Al", 0.9163, 0.0458, 0.6926], ["Al", 0.4506, 0.9935, 0.8451], ["N", 0.6801, 0.3452, 0.9655], ["Si", 0.8489, 0.9818, 0.7854], ["Al", 0.237, 0.7861, 0.7068], ["O", 0.2464, 0.1949, 0.7271], ["Al", 0.0017, 0.6088, 0.7903], ["Si", 0.7379, 0.0335, 0.7437], ["Si", 0.0314, 0.3121, 0.7627], ["N", 0.5524, 0.1966, 0.9206], ["N", 0.9647, 0.7848, 0.848], ["N", 0.0227, 0.5588, 0.8644], ["N", 0.0418, 0.968, 0.7005], ["Si", 0.3222, 0.3217, 0.9491], ["Al", 0.1375, 0.1721, 0.8117], ["Si", 0.0992, 0.8757, 0.8757], ["Al", 0.6758, 0.2912, 0.8372], ["N", 0.7239, 0.47, 0.8614], ["N", 0.1669, 0.8234, 0.9624], ["N", 0.8585, 0.1553, 0.7717], ["N", 0.5003, 0.5005, 0.6209], ["Al", 0.4684, 0.7702, 0.883], ["Al", 0.1469, 0.9136, 0.8193], ["N", 0.505, 0.9045, 0.9106], ["O", 0.148, 0.832, 0.6192], ["N", 0.4379, 0.7988, 0.8454], ["Si", 0.5867, 0.4895, 0.8424], ["O", 0.6447, 0.8293, 0.9629], ["Si", 0.7256, 0.21, 0.6978], ["Al", 0.1226, 0.5533, 0.7379], ["Al", 0.2353, 0.513, 0.7937], ["N", 0.0496, 0.6598, 0.7217], ["N", 0.1669, 0.3068, 0.9622], ["N", 0.9958, 0.5478, 0.6261], ["N", 0.0583, 0.2183, 0.6766], ["N", 0.1617, 0.7621, 0.8041], ["N", 0.3262, 0.6524, 0.622], ["O", 0.1225, 0.0476, 0.8797], ["Al", 0.4874, 0.0984, 0.7409], ["O", 0.6463, 0.2349, 0.725], ["Al", 0.8961, 0.563, 0.6959], ["Al", 0.3617, 0.6014, 0.6987], ["Si", 0.9901, 0.7113, 0.6321], ["N", 0.5973, 0.1271, 0.6718], ["O", 0.619, 0.4851, 0.9134], ["Al", 0.4828, 0.8023, 0.6417], ["N", 0.323, 0.8106, 0.6694], ["N", 0.7919, 0.0984, 0.7103], ["Al", 0.508, 0.7693, 0.9379], ["O", 0.8666, 0.5307, 0.8161], ["Si", 0.0357, 0.3619, 0.6889], ["Al", 0.1529, 0.1887, 0.6414], ["Al", 0.7914, 0.4603, 0.644], ["N", 0.8217, 0.6653, 0.6203], ["O", 0.5568, 0.4988, 0.7636], ["Si", 0.0143, 0.5983, 0.9013], ["Al", 0.2648, 0.2724, 0.8751], ["Al", 0.1725, 0.6615, 0.9505], ["O", 0.819, 0.6837, 0.7106], ["Si", 0.8967, 0.5959, 0.8486], ["O", 0.8629, 0.6354, 0.7706], ["O", 0.4679, 0.4745, 0.9638], ["N", 0.4903, 0.6516, 0.907], ["Al", 0.4021, 0.3552, 0.7494], ["Al", 0.7298, 0.1172, 0.8082], ["Si", 0.9172, 0.816, 0.684], ["Al", 0.4135, 0.0014, 0.6784], ["N", 0.0266, 0.771, 0.9056], ["N", 0.6521, 0.8225, 0.6215], ["Al", 0.9899, 0.1472, 0.946], ["N", 0.71, 0.9349, 0.8086], ["N", 0.248, 0.8944, 0.8565], ["Al", 0.837, 0.851, 0.8346], ["Al", 0.8627, 0.3527, 0.9489], ["Si", 0.55, 0.0689, 0.9008], ["Al", 0.8303, 0.978, 0.6349], ["N", 0.361, 0.1906, 0.9634], ["O", 0.3388, 0.1838, 0.6206], ["O", 0.7892, 0.9121, 0.7525], ["N", 0.0138, 0.0266, 0.6222], ["N", 0.4446, 0.4343, 0.8648], ["Si", 0.9864, 0.0933, 0.8773], ["Al", 0.9523, 0.7459, 0.7417], ["Al", 0.6574, 0.6657, 0.6405], ["O", 0.3268, 0.3055, 0.663], ["Al", 0.6723, 0.3625, 0.8962], ["N", 0.0913, 0.2457, 0.8547], ["Si", 0.4738, 0.4899, 0.9008], ["N", 0.8132, 0.8761, 0.6692], ["N", 0.3241, 0.9922, 0.7137], ["Al", 0.6829, 0.5435, 0.7907], ["N", 0.0042, 0.9922, 0.9602], ["N", 0.4052, 0.4624, 0.7145], ["N", 0.3256, 0.3338, 0.9129], ["N", 0.5521, 0.9618, 0.7501], ["N", 0.8128, 0.14, 0.624], ["N", 0.6589, 0.6611, 0.8242], ["Al", 0.0132, 0.8318, 0.9454], ["Al", 0.2443, 0.3009, 0.6976], ["Al", 0.187, 0.6394, 0.6479], ["N", 0.414, 0.6826, 0.7854], ["N", 0.9786, 0.9801, 0.8051], ["N", 0.2684, 0.1153, 0.8177], ["O", 0.1871, 0.5239, 0.8289], ["N", 0.8727, 0.3768, 0.684], ["N", 0.063, 0.4857, 0.774], ["N", 0.1911, 0.5109, 0.6751], ["Al", 0.3443, 0.5003, 0.641], ["O", 0.1909, 0.347, 0.6205], ["Al", 0.4448, 0.1959, 0.8012], ["O", 0.4999, 0.9781, 0.6205], ["Al", 0.5447, 0.7611, 0.8168], ["N", 0.8509, 0.4545, 0.9162], ["Si", 0.4355, 0.7829, 0.7572], ["Al", 0.2219, 0.713, 0.8386], ["Al", 0.6526, 0.1453, 0.6347], ["Al", 0.4943, 0.3422, 0.6399], ["N", 0.848, 0.1822, 0.9614], ["O", 0.4326, 0.1996, 0.7623], ["Al", 0.7411, 0.5172, 0.9425], ["O", 0.8443, 0.2743, 0.8311], ["N", 0.8424, 0.679, 0.9618], ["O", 0.0978, 0.9161, 0.7516], ["O", 0.3475, 0.6887, 0.9633], ["Al", 0.573, 0.5483, 0.6926], ["N", 0.5568, 0.1135, 0.8128], ["O", 0.9708, 0.145, 0.9083], ["N", 0.9801, 0.7112, 0.6679], ["N", 0.4979, 0.6485, 0.6686], ["Al", 0.0285, 0.3867, 0.8472], ["N", 0.576, 0.3776, 0.8148]]}, "structure_after_r2scan": {"lattice_angstrom": [[9.228, 5.328, 0.0], [-9.228, 5.328, 0.0], [0.0, 0.0, 46.853]], "sites_fractional": [["Si", 0.9982, 0.5051, 0.5874], ["Si", 0.1641, 0.835, 0.5833], ["Si", 0.0035, 0.0039, 0.5858], ["Si", 0.1695, 0.3343, 0.5854], ["Si", 0.3287, 0.661, 0.5849], ["Si", 0.3325, 0.1678, 0.5844], ["Si", 0.4991, 0.4978, 0.5848], ["Si", 0.6605, 0.8302, 0.5848], ["Si", 0.4959, 0.9928, 0.5841], ["Si", 0.6605, 0.3259, 0.5842], ["Si", 0.8263, 0.6651, 0.5833], ["Si", 0.8314, 0.1606, 0.5878], ["C", 0.1647, 0.6665, 0.572], ["C", 0.3324, 1.0, 0.572], ["C", 0.1675, 0.1682, 0.5711], ["C", 0.3324, 0.4984, 0.5712], ["C", 0.4945, 0.8284, 0.5711], ["C", 0.4987, 0.3318, 0.5709], ["C", 0.6622, 0.6654, 0.5708], ["C", 0.832, 0.9973, 0.572], ["C", 0.6646, 0.1615, 0.5719], ["C", 0.8298, 0.4968, 0.572], ["C", 0.9971, 0.833, 0.5711], ["C", 0.9992, 0.3346, 0.5748], ["Si", 0.166, 0.666, 0.5313], ["Si", 0.3333, 0.0002, 0.5311], ["Si", 0.1667, 0.1672, 0.5311], ["Si", 0.3332, 0.4995, 0.5311], ["Si", 0.4991, 0.8323, 0.5309], ["Si", 0.4997, 0.3332, 0.5309], ["Si", 0.6659, 0.6666, 0.5309], ["Si", 0.8332, 0.9995, 0.5317], ["Si", 0.6666, 0.1654, 0.5314], ["Si", 0.833, 0.499, 0.5314], ["Si", 0.999, 0.8335, 0.531], ["Si", 0.9997, 0.3336, 0.5324], ["C", 0.1667, 0.5, 0.5178], ["C", 0.3333, 0.8333, 0.5178], ["C", 0.1667, 1.0, 0.5178], ["C", 0.3333, 0.3333, 0.5178], ["C", 0.5, 0.6667, 0.5178], ["C", 0.5, 0.1667, 0.5178], ["C", 0.6667, 0.5, 0.5178], ["C", 0.8333, 0.8333, 0.5178], ["C", 0.6667, 1.0, 0.5178], ["C", 0.8333, 0.3333, 0.5178], ["C", 0.0, 0.6667, 0.5178], ["C", 0.0, 0.1667, 0.5178], ["Si", 0.1667, 0.5, 0.4774], ["Si", 0.3333, 0.8333, 0.4774], ["Si", 0.1667, 1.0, 0.4774], ["Si", 0.3333, 0.3333, 0.4774], ["Si", 0.5, 0.6667, 0.4774], ["Si", 0.5, 0.1667, 0.4774], ["Si", 0.6667, 0.5, 0.4774], ["Si", 0.8333, 0.8333, 0.4774], ["Si", 0.6667, 1.0, 0.4774], ["Si", 0.8333, 0.3333, 0.4774], ["Si", 0.0, 0.6667, 0.4774], ["Si", 0.0, 0.1667, 0.4774], ["C", 0.1667, 0.6667, 0.464], ["C", 0.3333, 0.0, 0.464], ["C", 0.1667, 0.1667, 0.464], ["C", 0.3333, 0.5, 0.464], ["C", 0.5, 0.8333, 0.464], ["C", 0.5, 0.3333, 0.464], ["C", 0.6667, 0.6667, 0.464], ["C", 0.8333, 0.0, 0.464], ["C", 0.6667, 0.1667, 0.464], ["C", 0.8333, 0.5, 0.464], ["C", 0.0, 0.8333, 0.464], ["C", 0.0, 0.3333, 0.464], ["Si", 0.1667, 0.6667, 0.4237], ["Si", 0.3333, 0.0, 0.4237], ["Si", 0.1667, 0.1667, 0.4237], ["Si", 0.3333, 0.5, 0.4237], ["Si", 0.5, 0.8333, 0.4237], ["Si", 0.5, 0.3333, 0.4237], ["Si", 0.6667, 0.6667, 0.4237], ["Si", 0.8333, 0.0, 0.4237], ["Si", 0.6667, 0.1667, 0.4237], ["Si", 0.8333, 0.5, 0.4237], ["Si", 0.0, 0.8333, 0.4237], ["Si", 0.0, 0.3333, 0.4237], ["C", 1.0, 0.5, 0.4104], ["C", 0.1667, 0.8333, 0.4104], ["C", 0.0, 0.0, 0.4104], ["C", 0.1667, 0.3333, 0.4104], ["C", 0.3333, 0.6667, 0.4104], ["C", 0.3333, 0.1667, 0.4104], ["C", 0.5, 0.5, 0.4104], ["C", 0.6667, 0.8333, 0.4104], ["C", 0.5, 1.0, 0.4104], ["C", 0.6667, 0.3333, 0.4104], ["C", 0.8333, 0.6667, 0.4104], ["C", 0.8333, 0.1667, 0.4104], ["Si", 1.0, 0.5, 0.3699], ["Si", 0.1667, 0.8333, 0.3699], ["Si", 0.0, 0.0, 0.3699], ["Si", 0.1667, 0.3333, 0.3699], ["Si", 0.3333, 0.6667, 0.3699], ["Si", 0.3333, 0.1667, 0.3699], ["Si", 0.5, 0.5, 0.3699], ["Si", 0.6667, 0.8333, 0.3699], ["Si", 0.5, 1.0, 0.3699], ["Si", 0.6667, 0.3333, 0.3699], ["Si", 0.8333, 0.6667, 0.3699], ["Si", 0.8333, 0.1667, 0.3699], ["C", 0.1667, 0.6667, 0.3565], ["C", 0.3333, 0.0, 0.3565], ["C", 0.1667, 0.1667, 0.3565], ["C", 0.3333, 0.5, 0.3565], ["C", 0.5, 0.8333, 0.3565], ["C", 0.5, 0.3333, 0.3565], ["C", 0.6667, 0.6667, 0.3565], ["C", 0.8333, 0.0, 0.3565], ["C", 0.6667, 0.1667, 0.3565], ["C", 0.8333, 0.5, 0.3565], ["C", 0.0, 0.8333, 0.3565], ["C", 0.0, 0.3333, 0.3565], ["H", 0.1667, 0.6667, 0.3336], ["H", 0.3333, 0.0, 0.3336], ["H", 0.1667, 0.1667, 0.3336], ["H", 0.3333, 0.5, 0.3336], ["H", 0.5, 0.8333, 0.3336], ["H", 0.5, 0.3333, 0.3336], ["H", 0.6667, 0.6667, 0.3336], ["H", 0.8333, 0.0, 0.3336], ["H", 0.6667, 0.1667, 0.3336], ["H", 0.8333, 0.5, 0.3336], ["H", 0.0, 0.8333, 0.3336], ["H", 0.0, 0.3333, 0.3336], ["Si", 0.0056, 0.5025, 0.002], ["Si", 0.1684, 0.832, 0.999], ["Si", 0.0013, 0.9959, 0.9975], ["Si", 0.1629, 0.3286, 0.9991], ["Si", 0.3395, 0.6713, 1.0], ["Si", 0.334, 0.1667, 0.0007], ["Si", 0.4948, 0.4946, 0.9992], ["Si", 0.6653, 0.8339, 0.9973], ["Si", 0.5032, 0.0153, 0.9983], ["Si", 0.6734, 0.3406, 0.0025], ["Si", 0.8367, 0.6699, 0.9985], ["Si", 0.8343, 0.1672, 0.9983], ["C", 0.1731, 0.6689, 0.0141], ["C", 0.3322, 0.0005, 0.0134], ["C", 0.1662, 0.1637, 0.0134], ["C", 0.3321, 0.4998, 0.0125], ["C", 0.5029, 0.8408, 0.0118], ["C", 0.5015, 0.3347, 0.0143], ["C", 0.6638, 0.665, 0.0114], ["C", 0.834, 0.9984, 0.0115], ["C", 0.672, 0.1714, 0.014], ["C", 0.8383, 0.5055, 0.0144], ["C", 0.0015, 0.833, 0.0131], ["C", 0.0011, 0.3305, 0.0141], ["Si", 0.1682, 0.6674, 0.0539], ["Si", 0.3331, 0.9997, 0.0535], ["Si", 0.1663, 0.1658, 0.0535], ["Si", 0.3326, 0.4996, 0.0533], ["Si", 0.5007, 0.8356, 0.0529], ["Si", 0.5001, 0.3337, 0.0541], ["Si", 0.6662, 0.6661, 0.0527], ["Si", 0.8333, 0.9996, 0.0526], ["Si", 0.6675, 0.1666, 0.0537], ["Si", 0.8342, 0.5014, 0.0542], ["Si", 0.0003, 0.8336, 0.0532], ["Si", 0.0003, 0.3328, 0.0539], ["C", 0.1667, 0.5, 0.0671], ["C", 0.3333, 0.8333, 0.0671], ["C", 0.1667, 1.0, 0.0671], ["C", 0.3333, 0.3333, 0.0671], ["C", 0.5, 0.6667, 0.0671], ["C", 0.5, 0.1667, 0.0671], ["C", 0.6667, 0.5, 0.0671], ["C", 0.8333, 0.8333, 0.0671], ["C", 0.6667, 1.0, 0.0671], ["C", 0.8333, 0.3333, 0.0671], ["C", 0.0, 0.6667, 0.0671], ["C", 0.0, 0.1667, 0.0671], ["Si", 0.1667, 0.5, 0.1075], ["Si", 0.3333, 0.8333, 0.1075], ["Si", 0.1667, 1.0, 0.1075], ["Si", 0.3333, 0.3333, 0.1075], ["Si", 0.5, 0.6667, 0.1075], ["Si", 0.5, 0.1667, 0.1075], ["Si", 0.6667, 0.5, 0.1075], ["Si", 0.8333, 0.8333, 0.1075], ["Si", 0.6667, 1.0, 0.1075], ["Si", 0.8333, 0.3333, 0.1075], ["Si", 0.0, 0.6667, 0.1075], ["Si", 0.0, 0.1667, 0.1075], ["C", 0.1667, 0.6667, 0.1209], ["C", 0.3333, 0.0, 0.1209], ["C", 0.1667, 0.1667, 0.1209], ["C", 0.3333, 0.5, 0.1209], ["C", 0.5, 0.8333, 0.1209], ["C", 0.5, 0.3333, 0.1209], ["C", 0.6667, 0.6667, 0.1209], ["C", 0.8333, 0.0, 0.1209], ["C", 0.6667, 0.1667, 0.1209], ["C", 0.8333, 0.5, 0.1209], ["C", 0.0, 0.8333, 0.1209], ["C", 0.0, 0.3333, 0.1209], ["Si", 0.1667, 0.6667, 0.1612], ["Si", 0.3333, 0.0, 0.1612], ["Si", 0.1667, 0.1667, 0.1612], ["Si", 0.3333, 0.5, 0.1612], ["Si", 0.5, 0.8333, 0.1612], ["Si", 0.5, 0.3333, 0.1612], ["Si", 0.6667, 0.6667, 0.1612], ["Si", 0.8333, 0.0, 0.1612], ["Si", 0.6667, 0.1667, 0.1612], ["Si", 0.8333, 0.5, 0.1612], ["Si", 0.0, 0.8333, 0.1612], ["Si", 0.0, 0.3333, 0.1612], ["C", 1.0, 0.5, 0.1745], ["C", 0.1667, 0.8333, 0.1745], ["C", 0.0, 0.0, 0.1745], ["C", 0.1667, 0.3333, 0.1745], ["C", 0.3333, 0.6667, 0.1745], ["C", 0.3333, 0.1667, 0.1745], ["C", 0.5, 0.5, 0.1745], ["C", 0.6667, 0.8333, 0.1745], ["C", 0.5, 1.0, 0.1745], ["C", 0.6667, 0.3333, 0.1745], ["C", 0.8333, 0.6667, 0.1745], ["C", 0.8333, 0.1667, 0.1745], ["Si", 1.0, 0.5, 0.215], ["Si", 0.1667, 0.8333, 0.215], ["Si", 0.0, 0.0, 0.215], ["Si", 0.1667, 0.3333, 0.215], ["Si", 0.3333, 0.6667, 0.215], ["Si", 0.3333, 0.1667, 0.215], ["Si", 0.5, 0.5, 0.215], ["Si", 0.6667, 0.8333, 0.215], ["Si", 0.5, 1.0, 0.215], ["Si", 0.6667, 0.3333, 0.215], ["Si", 0.8333, 0.6667, 0.215], ["Si", 0.8333, 0.1667, 0.215], ["C", 0.1667, 0.6667, 0.2284], ["C", 0.3333, 0.0, 0.2284], ["C", 0.1667, 0.1667, 0.2284], ["C", 0.3333, 0.5, 0.2284], ["C", 0.5, 0.8333, 0.2284], ["C", 0.5, 0.3333, 0.2284], ["C", 0.6667, 0.6667, 0.2284], ["C", 0.8333, 0.0, 0.2284], ["C", 0.6667, 0.1667, 0.2284], ["C", 0.8333, 0.5, 0.2284], ["C", 0.0, 0.8333, 0.2284], ["C", 0.0, 0.3333, 0.2284], ["H", 0.1667, 0.6667, 0.2513], ["H", 0.3333, 0.0, 0.2513], ["H", 0.1667, 0.1667, 0.2513], ["H", 0.3333, 0.5, 0.2513], ["H", 0.5, 0.8333, 0.2513], ["H", 0.5, 0.3333, 0.2513], ["H", 0.6667, 0.6667, 0.2513], ["H", 0.8333, 0.0, 0.2513], ["H", 0.6667, 0.1667, 0.2513], ["H", 0.8333, 0.5, 0.2513], ["H", 0.0, 0.8333, 0.2513], ["H", 0.0, 0.3333, 0.2513], ["O", 0.1561, 0.6021, 0.9144], ["N", 0.1566, 0.2951, 0.7855], ["N", 0.6632, 0.4721, 0.6681], ["N", 0.5771, 0.1274, 0.8683], ["Si", 0.1765, 0.9997, 0.7254], ["Si", 0.5153, 0.1744, 0.9561], ["N", 0.3174, 0.6764, 0.7292], ["N", 0.0149, 0.4956, 0.9661], ["O", 0.8353, 0.9424, 0.8647], ["N", 0.0747, 0.3486, 0.7273], ["N", 0.6466, 0.309, 0.6216], ["Al", 0.9191, 0.0309, 0.6929], ["Al", 0.4402, 0.972, 0.8447], ["N", 0.6768, 0.3404, 0.9654], ["Si", 0.8415, 0.9617, 0.7863], ["Al", 0.2358, 0.7677, 0.7066], ["O", 0.2474, 0.1772, 0.7279], ["Al", 0.9973, 0.5951, 0.7904], ["Si", 0.7332, 0.0117, 0.7441], ["Si", 0.024, 0.2941, 0.7639], ["N", 0.552, 0.1853, 0.9207], ["N", 0.956, 0.7684, 0.8489], ["N", 0.013, 0.5428, 0.8646], ["N", 0.0401, 0.9505, 0.7014], ["Si", 0.3201, 0.3123, 0.9494], ["Al", 0.1276, 0.1541, 0.8133], ["Si", 0.0926, 0.8609, 0.8759], ["Al", 0.6613, 0.2677, 0.838], ["N", 0.7159, 0.4518, 0.8617], ["N", 0.1624, 0.8112, 0.9628], ["N", 0.8498, 0.1345, 0.7721], ["N", 0.5044, 0.4978, 0.6218], ["Al", 0.4625, 0.7573, 0.8832], ["Al", 0.1356, 0.8966, 0.8194], ["N", 0.4973, 0.891, 0.9109], ["O", 0.1487, 0.835, 0.6189], ["N", 0.4287, 0.7795, 0.8458], ["Si", 0.5784, 0.471, 0.8427], ["O", 0.6438, 0.8234, 0.9629], ["Si", 0.7277, 0.1919, 0.6985], ["Al", 0.1171, 0.5346, 0.7382], ["Al", 0.2243, 0.4924, 0.7948], ["N", 0.0463, 0.6409, 0.7205], ["N", 0.161, 0.2956, 0.9626], ["N", 0.9971, 0.5463, 0.6255], ["N", 0.0629, 0.2048, 0.6773], ["N", 0.1551, 0.7462, 0.8051], ["N", 0.3257, 0.6499, 0.6221], ["O", 0.114, 0.0323, 0.8803], ["Al", 0.4854, 0.0755, 0.7422], ["O", 0.643, 0.2105, 0.7257], ["Al", 0.8907, 0.5396, 0.6942], ["Al", 0.3619, 0.5818, 0.6992], ["Si", 0.9957, 0.7111, 0.632], ["N", 0.5988, 0.1113, 0.6722], ["O", 0.6114, 0.473, 0.9137], ["Al", 0.4767, 0.8102, 0.6404], ["N", 0.3231, 0.8028, 0.669], ["N", 0.7892, 0.0752, 0.7107], ["Al", 0.505, 0.7595, 0.9381], ["O", 0.8563, 0.5215, 0.8157], ["Si", 0.0387, 0.3459, 0.6905], ["Al", 0.1613, 0.181, 0.6407], ["Al", 0.7838, 0.4749, 0.6394], ["N", 0.8224, 0.6608, 0.6208], ["O", 0.5662, 0.4792, 0.7633], ["Si", 0.0082, 0.5863, 0.9014], ["Al", 0.2558, 0.2576, 0.8757], ["Al", 0.174, 0.6536, 0.9501], ["O", 0.815, 0.6682, 0.7101], ["Si", 0.8871, 0.5798, 0.8488], ["O", 0.8618, 0.6181, 0.7698], ["O", 0.4621, 0.4663, 0.964], ["N", 0.4852, 0.64, 0.9071], ["Al", 0.4175, 0.3379, 0.7477], ["Al", 0.7205, 0.0976, 0.8084], ["Si", 0.9166, 0.8005, 0.6842], ["Al", 0.414, 0.9911, 0.6798], ["N", 0.0224, 0.7588, 0.9062], ["N", 0.6493, 0.8235, 0.622], ["Al", 0.9829, 0.1396, 0.9457], ["N", 0.7027, 0.9157, 0.8095], ["N", 0.2408, 0.8771, 0.8575], ["Al", 0.8274, 0.8333, 0.8353], ["Al", 0.8535, 0.3453, 0.9492], ["Si", 0.5393, 0.0539, 0.9007], ["Al", 0.8317, 0.9772, 0.6348], ["N", 0.3589, 0.1827, 0.9636], ["O", 0.3347, 0.1804, 0.6196], ["O", 0.7832, 0.8902, 0.7535], ["N", 0.0133, 0.0242, 0.6219], ["N", 0.4361, 0.4168, 0.8652], ["Si", 0.9776, 0.0766, 0.8776], ["Al", 0.9505, 0.7262, 0.7408], ["Al", 0.658, 0.6728, 0.642], ["O", 0.3295, 0.2778, 0.6643], ["Al", 0.6674, 0.3518, 0.8968], ["N", 0.0822, 0.2277, 0.855], ["Si", 0.4662, 0.4774, 0.9008], ["N", 0.8157, 0.8619, 0.6681], ["N", 0.322, 0.9728, 0.7149], ["Al", 0.687, 0.5245, 0.7917], ["N", 0.0033, 0.9867, 0.9604], ["N", 0.4098, 0.444, 0.7146], ["N", 0.3177, 0.3222, 0.9133], ["N", 0.5476, 0.9381, 0.7508], ["N", 0.8118, 0.1371, 0.624], ["N", 0.652, 0.6426, 0.825], ["Al", 0.0125, 0.8236, 0.945], ["Al", 0.2482, 0.2808, 0.6978], ["Al", 0.1837, 0.6262, 0.6486], ["N", 0.4058, 0.659, 0.786], ["N", 0.9707, 0.9591, 0.806], ["N", 0.2596, 0.0974, 0.8184], ["O", 0.1769, 0.5068, 0.8299], ["N", 0.8772, 0.356, 0.687], ["N", 0.0544, 0.4694, 0.7743], ["N", 0.1913, 0.4987, 0.6758], ["Al", 0.3502, 0.5034, 0.6406], ["O", 0.1962, 0.3442, 0.6212], ["Al", 0.4352, 0.1763, 0.8017], ["O", 0.4981, 0.98, 0.6202], ["Al", 0.5368, 0.7406, 0.8175], ["N", 0.8458, 0.4469, 0.9168], ["Si", 0.4291, 0.7599, 0.7578], ["Al", 0.2118, 0.695, 0.8396], ["Al", 0.6549, 0.1462, 0.6351], ["Al", 0.4917, 0.333, 0.6402], ["N", 0.8457, 0.1789, 0.9617], ["O", 0.4325, 0.1812, 0.7627], ["Al", 0.7348, 0.5106, 0.9424], ["O", 0.834, 0.2573, 0.8311], ["N", 0.8441, 0.6721, 0.962], ["O", 0.0937, 0.896, 0.752], ["O", 0.3447, 0.6801, 0.9634], ["Al", 0.5798, 0.5373, 0.6932], ["N", 0.5468, 0.0921, 0.8127], ["O", 0.9616, 0.1313, 0.9084], ["N", 0.9806, 0.6988, 0.6677], ["N", 0.4999, 0.6352, 0.6698], ["Al", 0.0176, 0.3676, 0.8473], ["N", 0.5677, 0.3572, 0.8156]]}, "definitions": "The barrier for holes is the channel's valence edge less the insulator's, and that for electrons is the insulator's conduction edge less the channel's. By our own rule, the glass's valence edge passes over one filled level for every 20 anions, which in oxides usually puts it 0.2 to 0.7 eV under the highest, and with nitrogen can put it further. Its conduction edge passes over up to as many empty levels that are spread over fewer than ten atoms.", "run_times": ["r²SCAN and HSE06 on the channel's crystal (8 atoms): 8 s on 16 vCPUs (Intel Xeon).", "melt, quench and vibrations of the glass with PET-MAD, 6 runs (133 atoms): 2,437 to 2,670 s each on 4 vCPUs (AMD EPYC).", "r²SCAN relaxation of the glass in the DFT code, 6 runs (133 atoms): 77 to 305 s each on 16 vCPUs (AMD EPYC, Intel Xeon).", "levels of the glass in the DFT code, once with HSE06 and twice with dielectric-dependent PBE0, 6 runs (133 atoms): 147 to 272 s each on 16 vCPUs (AMD EPYC, Intel Xeon).", "melt and quench of the insulator on the channel with PET-MAD, 10 runs (310 atoms): 825 to 1,618 s each on 16 vCPUs (AMD EPYC, Intel Xeon).", "r²SCAN relaxation of the stack in the DFT code, 10 runs (406 atoms): 157 to 269 s each on 16 vCPUs (AMD EPYC, Intel Xeon)."]}